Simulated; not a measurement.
{"formula": "Nb3Sn", "space_group": "Pm-3n", "property": "sound speeds, the Debye temperature, and rough estimates of the thermal conductivity", "method": {"name": "Christoffel's equation for sound, starting from the crystal as relaxed in BEEF-vdW", "program": "VASP 6.6.1", "run_in": "BEEF-vdW", "by_quantity": ["Debye temperature, longitudinal speed of sound, transverse speed of sound: BEEF-vdW, from the elastic constants"], "in_general": "The elastic constants, from strained cells in the ground state's own method, give the speeds and the Debye temperature. Cahill's model gives the conductivity of a glass, and Slack's formula a rough one for the crystal, with no scattering calculated and the anharmonicity guessed from Poisson's ratio. In our test on 51 measured crystals, with r²SCAN's elastic constants, Slack's was typically off by a factor of 2.6, either way. The ground state's own program gives the stresses. Our own scripts fit the elastic constants to them, and apply the published formulas."}, "values": {"longitudinal_sound_speed_of_a_polycrystal_in_km/s": 4.85, "shear_sound_speed_of_a_polycrystal_in_km/s": 1.91, "Debye_mean_of_the_sound_speeds_in_km/s": 2.16, "highest_sound_speed_in_any_direction_in_km/s": 5.0, "lowest_sound_speed_in_any_direction_in_km/s": 1.75, "acoustic_impedance_of_a_polycrystal_in_MRayl": 42.4, "Debye_temperature_from_the_elastic_constants_in_K": 242, "least_lattice_thermal_conductivity_at_300_K_by_Cahill's_model_in_W/(m_K)": 0.63, "lattice_thermal_conductivity_at_300_K_by_Slack's_formula_in_W/(m_K)": null}, "structure": {"cell": {"a": 5.326}, "sites": [["Nb", "6c", 0.25, 0, 0.5], ["Sn", "2a", 0, 0, 0]], "relaxed_in": "BEEF-vdW", "starting_structure": "a measured one from the Crystallography Open Database"}, "notes_on_the_results": {"notes": ["Sound, from the elastic constants by VASP's BEEF-vdW: in a polycrystal 4.85 km/s lengthwise and 1.91 in shear, from a bulk modulus of 163 GPa, a shear modulus of 32.0 GPa and a density of 8.74 g/cm³. Its acoustic impedance is 42.4 MRayl.", "The three waves' speeds in km/s are 5.00, 1.75 and 1.75 along a. Over all directions they range from 1.75 to 5.00.", "Debye temperature: 242 K, from a mean speed of 2.16 km/s, which is over the single crystal's directions and weights the slowest waves most.", "Cahill's model gives 0.63 W/(m K) at 300 K for the conductivity that its lattice would have as a glass, which is roughly the least that it could have.", "In BEEF-vdW it is a metal, whose electrons carry and scatter heat, so Slack's estimate is left out."]}, "run_times": {"this_calculation": ["The learned potential PET-OMat, finite-difference Hessian to precondition DFT's relaxation, 2 runs (8 atoms): 9 s each on 4 vCPUs (Intel Xeon).", "VASP, BEEF-vdW relaxation in a fixed cell for the elastic constants, 2 runs (8 atoms, 13×13×13 k-mesh, 4 steps): 31 min each on 16 vCPUs (AMD EPYC).", "Together these used 17 vCPU-hours."]}}